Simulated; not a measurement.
{"formula": "MnCu4Sn", "space_group": "F-43m", "property": "surface energy and work function", "of": {"face": "(1 1 0)", "terminations": ["2 Cu, with MnCu2Sn at 1.22 Å beneath it as cut", "MnCu2Sn, with 2 Cu at 1.22 Å beneath it as cut"]}, "method": {"name": "r²SCAN on a slab", "program": "dft", "known_error": "In our r²SCAN tests on four faces of Fe and Ni, work functions were 0.25 to 1.0 eV too low, and Fe's mean surface energy matched measurement; other magnets' are untested."}, "notes": ["The slab was started in the crystal's magnetic order, and no other was tried at the face.", "The surface stress is rough: in our test on one face of a metal, it went from 0.8 to 1.9 N/m with the mesh and the thickness.", "The moments are sizes, for each element's outermost atoms, however deep those lie. Each is within a sphere whose radius is about 0.4 of its atom's shortest bond, so a change in that bond at the face changes the value by that alone.", "The cut breaks 20.6 Cu–Sn (2.87 to 2.88 Å), 20.6 Mn–Cu (2.87 Å), 17.7 Cu–Cu (2.44 to 2.46 Å) and 5.9 Mn–Sn (3.00 Å) bonds per nm², for the two new faces together.", "The slab's two sides differ, so its energy and stress are their means, and any pair of numbers is in the order of the terminations.", "The slab is bare and stoichiometric. A learned potential (PET-OMat) chose its cut and starting positions, from which r²SCAN relaxed it, with its middle held. A reconstruction may have been missed, and no other thickness was tried.", "The values leave out spin–orbit coupling.", "The remaining notes are on the crystal's structure and ground state.", "r²SCAN can give a metal moments that are too large, or that the real one lacks, and can choose the wrong order."], "values": {"mean_surface_energy_J_per_m2": 1.45, "work_function_eV": [4.17, 4.4], "mean_tensile_surface_stress_averaged_over_directions_N_per_m": 0.8, "outer_atoms_move_out_from_slab_middle_A": [{"Cu": -0.18}, {"Mn": -0.22, "Sn": -0.04, "Cu": -0.24}], "moment_within_spheres_of_topmost_atoms_μB": [{"Mn": 4.21}, {"Mn": 4.23}], "their_moment_within_spheres_in_the_crystal_μB": [{"Mn": 4.25}, {"Mn": 4.25}]}, "structure": {"cell": {"a": 6.924}, "sites": [["Mn", "4a", 0, 0, 0], ["Cu", "16e", 0.6256, 0.6256, 0.6256], ["Sn", "4c", 0.25, 0.25, 0.25]], "relaxed_in": "r²SCAN", "starting_structure": "a calculated one from the Materials Project", "slab": {"atoms": 60, "thickness_A": 12.2, "surface_cell": {"a": 8.48, "b": 8.48, "gamma": 70.5}}}, "ground_state": {"method": "r²SCAN", "program": "dft", "energy_above_hull_meV_per_atom": 5, "magnetic_order": "antiferromagnetic"}, "notes_on_the_results": {"notes": ["Another cut of this face gives 1.41 J/m²."]}, "run_times": {"this_property": ["The learned potential PET-OMat, first guess at the structure, which DFT may not use (12 atoms): 6 s on 4 vCPUs (AMD EPYC).", "The learned potential PET-OMat, screening and relaxations of candidate slabs, 3 runs (at most 96 atoms): from 47 s (1 face) to 3.1 min (7 faces) on 16 vCPUs, summing to 4.8 min.", "r²SCAN relaxation in a fixed cell (24 atoms, 64 k-points, spin-polarised, cell with vacuum, 4 steps): 91 s on 4 vCPUs (Intel Xeon 6975P-C).", "r²SCAN relaxation in a fixed cell, 4 runs (spin-polarised, cell with vacuum, 5 steps): from 2.0 min (36 atoms, 32 k-points) to 4.5 min (60 atoms, 25 k-points) on 16 vCPUs, summing to 13 min.", "r²SCAN relaxation in a fixed cell (60 atoms, 25 k-points, spin-polarised, cell with vacuum, 5 steps): 11 s on one H100 GPU.", "r²SCAN single point, 9 runs (spin-polarised): from 48 s (24 atoms, 144 k-points, cell with vacuum) to 19 min (72 atoms, 36 k-points, cell with vacuum) on 16 vCPUs, summing to 66 min.", "r²SCAN single point (12 atoms, 1,296 k-points, spin-polarised): 6 s on one H100 GPU.", "r²SCAN single point (12 atoms, 1,323 k-points, spin-polarised): 2.2 min on 16 vCPUs (AMD EPYC).", "Together these used 23 vCPU-hours and 16 s of an H100.", "These runs were for 6 cuts of its faces together."]}}